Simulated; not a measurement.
{"formula": "Nd3NS3", "space_group": "Pnma", "property": "band gap", "method": {"name": "HSE06, without phonons or spin–orbit coupling", "program": "our DFT code", "known_error": "In our tests on six semiconductors with 4f electrons in the core, HSE06's gap was narrower than the measured one, mostly an edge of absorption, by 0.35 eV on average and by up to 0.6."}, "notes": ["Real 4f levels can lie within the gap, and absorb light below it.", "The remaining notes are on the crystal's structure and ground state.", "Nd is calculated as trivalent, with its 4f electrons held in the core, so their moment and levels are left out. Its PAW file is pslibrary's, regenerated with an added f projector that was set by agreement with VASP."], "values": {"band_gap_eV": 2.02, "gap_type": "direct", "valence_top_at": "Γ", "conduction_bottom_at": "Γ", "least_direct_gap_eV": 2.02}, "structure": {"cell": {"a": 12.288, "b": 4.025, "c": 13.175}, "sites": [["Nd", "4c", 0.0432, 0.25, 0.148], ["Nd", "4c", 0.0788, 0.25, 0.6285], ["Nd", "4c", 0.2191, 0.25, 0.8651], ["N", "4c", 0.0434, 0.25, 0.798], ["S", "4c", 0.085, 0.25, 0.3939], ["S", "4c", 0.2719, 0.25, 0.1958], ["S", "4c", 0.3633, 0.25, 0.4946]], "relaxed_in": "r²SCAN", "starting_structure": "a calculated one from the Materials Project"}, "ground_state": {"method": "r²SCAN", "program": "our DFT code", "energy_above_hull_meV_per_atom": 0, "band_gap_eV": 1.52, "magnetic_order_without_4f_moments": "none"}, "run_times": {"this_property": ["Our DFT code, HSE06 single point with band energies (28 atoms, 12 k-points, bands at 5 k-points): 4.5 min on 32 vCPUs (AMD EPYC)."]}}